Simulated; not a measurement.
{"formula": "Hf2ZrCo4Si4", "space_group": "Immm", "property": "relaxed structure and formation energy", "method": {"name": "r²SCAN", "program": "our DFT code", "known_error": "On magnetic metals in our tests, it missed measured formation enthalpies by 0.08 eV per atom and volumes by 2% on average. Its competing phases and elements may have used any of our builds. Put on one zero, their energies agreed within 0.13 meV per atom in nine of ten, but about one magnetic run in fifty ended in another state."}, "notes": ["A learned potential took the relaxation's first steps, and DFT finished it. No distortion of lower symmetry was looked for, except any that an order of spins or orbitals brings, so the crystal may be unstable against one.", "The values with spin–orbit coupling rest on a further run, with no atom moved and the spins started along c. All the others leave it out.", "The hull is built from a list of measured and predicted phases of these elements, in the same method. Most of those were relaxed by a learned potential and then loosely by DFT, which in a few left the potential's cell as it was.", "In our tests the cohesive energies of 22 transition metals missed by 0.4 eV per atom on average, and a compound carries its elements' errors in proportion.", "The states at the Fermi level are averaged over about 0.1 eV.", "A label such as Si1 counts that element's sites, in the structure's order.", "Our list of phases has no other structure of this formula, so none was compared.", "r²SCAN puts the magnetic metals Cr, Fe and Co too low in energy beside many of their compounds, so one that has been made can seem unstable, most of all where that element is among its competing phases. In our tests, the formation energies of CoSb, Co₂P, Zr₂Co, HfCo₂, FeGe, FeSi and Cr₃Si lay about 0.1 to 0.2 eV per atom above measured ones, but those of Pt's alloys with Cr or Fe (CrPt₃, FePt, FePt₃ and Fe₃Pt) lay about as far below.", "r²SCAN can give a metal moments that are too large, or that the real one lacks, and can choose the wrong order."], "values": {"formation_energy_eV_per_atom": -0.761, "energy_above_hull_meV_per_atom": 16, "cohesive_energy_eV_per_atom": 5.85, "band_gap_eV": 0.0, "states_at_fermi_level_per_eV_per_atom": 0.42, "unenhanced_sommerfeld_coefficient_mJ_per_K2_per_mol_of_atoms": 0.98, "density_g_per_cm3": 8.7, "volume_Å3_per_atom": 13.82, "magnetic_order": "ferromagnetic", "kind_of_order_is_decided_in_this_method": true, "net_moment_μB_per_formula_unit": 2.01, "formation_energy_with_spin_orbit_eV_per_atom": -0.763, "band_gap_with_spin_orbit_eV": 0.0, "states_at_fermi_level_with_spin_orbit_per_eV_per_atom": 0.43, "dimensions_of_bonding": 3, "is_polar": false, "nearest_neighbours_Å": {"Co–Si": 2.32, "Hf–Si": 2.71, "Zr–Si": 2.72}, "neighbours": {"Hf": "6 Si (2 at 2.71 and 4 at 2.78 Å), 6 Co at 2.77 Å, 1 Hf at 3.23 Å and 2 Zr at 3.58 Å [2 more Si at 3.39 Å]", "Zr": "6 Si (4 at 2.72 and 2 at 2.73 Å), 8 Co at 3.18 Å and 4 Hf at 3.58 Å", "Co": "4 Si (1 at 2.32, 2 at 2.33 and 1 at 2.35 Å), 3 Co (1 at 2.54 and 2 at 2.73 Å), 3 Hf at 2.77 Å and 2 Zr at 3.18 Å", "Si1": "2 Co at 2.32 Å, 1 Si at 2.49 Å, 2 Zr at 2.72 Å and 4 Hf at 2.78 Å", "Si2": "6 Co (4 at 2.33 and 2 at 2.35 Å), 2 Hf at 2.71 Å and 1 Zr at 2.73 Å"}, "shortest_distances_of_other_pairs_Å": {"Zr–Zr": 3.78}, "lowest_mixture_of_other_formulas": [{"formula": "HfCoSi", "space_group": "Pnma", "share_of_atoms": 0.545, "formation_energy_eV_per_atom": -0.804, "structure_is_from": "the Materials Project"}, {"formula": "ZrCo2Si2", "space_group": "I4/mmm", "share_of_atoms": 0.455, "formation_energy_eV_per_atom": -0.744, "structure_is_from": "the Materials Project"}], "energy_above_that_mixture_meV_per_atom": 16}, "structure": {"cell": {"a": 3.777, "b": 6.399, "c": 12.583}, "sites": [["Hf", "4i", 0, 0, 0.3718], ["Zr", "2b", 0, 0.5, 0.5], ["Co", "8l", 0, 0.1983, 0.1763], ["Si", "4g", 0, 0.3058, 0], ["Si", "4j", 0.5, 0, 0.2171]], "relaxed_in": "r²SCAN", "before_relaxation": {"source": "a calculated one from the Open Quantum Materials Database", "space_group": "Immm", "cell": {"a": 3.763, "b": 6.445, "c": 12.634}, "sites": [["Hf", "4i", 0, 0, 0.3725], ["Zr", "2b", 0, 0.5, 0.5], ["Co", "8l", 0, 0.1998, 0.1758], ["Si", "4g", 0, 0.3069, 0], ["Si", "4j", 0.5, 0, 0.2165]]}}, "repeats": [{"of": "relaxation and ground state", "report": ["VASP relaxed Hf₂ZrCo₄Si₄ again in r²SCAN, from our DFT code's structure but with its own starting spins, with VASP's own PAW files and energies of the elements. Our DFT code's values are in brackets.", "It has space group Immm, with a = 3.778 Å (3.777 Å), b = 6.390 Å (6.399 Å), c = 12.583 Å (12.583 Å), and no atom shifted by more than 0.002 Å within the cell.", "Formation energy: −0.765 eV per atom (−0.761).", "Volume: 13.81 Å³ per atom (13.82).", "Gap: 0.00 eV (0.00).", "Net moment: 2.02 μB per formula unit (2.01).", "Largest site moment: 0.61 μB (0.60).", "Magnetism: ferromagnetic, with a net moment of 2.02 μB per formula unit (μ₀M = 0.155 T). The moments within atomic spheres, whose radii are about 0.4 of each atom's shortest bond and so grow with it, are Zr −0.11, Co 0.61 μB.", "This is the lowest state found from 18 collinear starts. On the structure relaxed from parallel spins, rougher runs with fewer k-points give the states these energies in meV per Co, by the share of Co–Co pairs that are opposed: parallel, 0; none at 2.54 Å, all at 2.73 Å and none at 4.44 Å, +8.5; none at 2.54 Å, half at 2.73 Å and none at 4.44 Å, +9.5; none at 2.54 Å, 1/4 at 2.73 Å and half at 4.44 Å, +12.5; all at 2.54 Å, none at 2.73 Å and all at 4.44 Å, +14.6. With each relaxed and with the full k-points, the best other state lies 7.7 meV per Co higher. The list leaves out further states, from +13.1 up."], "run_times": {"this_calculation": ["The learned potential PET-OMat, finite-difference Hessian to precondition DFT's relaxation, 7 runs: from 10 s (22 atoms) to 16 s (44 atoms) on 4 vCPUs, summing to 86 s."]}}], "notes_on_the_results": {"notes": ["The formation energy is relative to hcp Hf, ω-Zr (lower in r²SCAN than its usual form), ferromagnetic fcc Co (lower in r²SCAN than its usual form) and diamond Si."]}, "run_times": {"relaxation_and_ground_state": ["The learned potential PET-OMat, first guess at the structure, which DFT may not use (11 atoms): 9 s on 4 vCPUs (AMD EPYC).", "Our DFT code, r²SCAN single point, 6 runs (11 atoms): from 13 s (72 k-points, spin-polarised) to 35 s (240 k-points, spin-polarised, light settings) on 4 vCPUs (AMD EPYC), summing to 2.1 min.", "Our DFT code, r²SCAN single point, 16 runs (spin-polarised): from 10 s (11 atoms, 240 k-points, light settings) to 2.2 min (44 atoms, 192 k-points) on 16 vCPUs (AMD EPYC), summing to 9.8 min.", "Our DFT code, r²SCAN relaxation, 4 runs (spin-polarised): from 20 s (11 atoms, 240 k-points, 5 steps) to 95 s (44 atoms, 72 k-points, 5 steps) on 16 vCPUs (AMD EPYC), summing to 3.4 min.", "Our DFT code, r²SCAN single point (11 atoms, 240 k-points, spin-polarised, light settings): 5.3 min on 4 vCPUs (AMD EPYC).", "Our DFT code, r²SCAN single point, 3 runs (22 atoms, spin-polarised, light settings): from 63 s (144 k-points) to 3.4 min (120 k-points) on 16 vCPUs, summing to 6.1 min.", "Our DFT code, r²SCAN single point with band energies (11 atoms, 768 k-points, bands at 249 k-points, spin-polarised): 34 s on 16 vCPUs (AMD EPYC).", "Our DFT code, r²SCAN single point with density of states (11 atoms, 135 k-points, 1,080-point k-mesh for the density of states, spin-polarised): 19 s on 16 vCPUs (AMD EPYC).", "Our DFT code, r²SCAN+SOC single point with density of states (11 atoms, 135 k-points, 1,080-point k-mesh for the density of states): 47 s on 16 vCPUs (AMD EPYC).", "Together these used 6.1 vCPU-hours."]}}